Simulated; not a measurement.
{"formula": "La2ZnTiO6", "space_group": "P2_1/c", "property": "infrared spectrum", "method": {"name": "r²SCAN, from the harmonic vibrations at Γ and the Born charges", "program": "dft", "known_error": "In our tests of r²SCAN on 200 measured infrared and Raman lines of 41 crystals, half of the frequencies were within 1.6% and nine in ten within 7%, soft ones worst, but no intensity was compared with a measurement."}, "notes": ["By symmetry, the optical modes are 12Ag + 12Bg, seen in Raman spectra alone; and 17Au + 16Bu, seen in infrared spectra alone.", "The lines are at their harmonic, transverse frequencies. Stability away from Γ wasn't calculated. Intensities are areas, averaged over directions and for a mole of the formula as it's written. A relative one has the largest as 100, and is null where symmetry forbids the line. Brackets give the direction of the field that is absorbed. Only the main shares of the kinetic energy are given. A line with no motion named may still stretch bonds.", "The remaining notes are on the crystal's structure and ground state.", "In a wide-gap oxide of Ti, V, Nb, Ta, Mo or W, the gap in r²SCAN is typically 0 to 15% below the measured edge of absorption, by our tests."], "caution": "Some of these results are doubtful; see the notes after them.", "values": {"infrared_active_lines": 33, "strongest_line_cm-1": 191, "its_intensity_km_per_mol": 1660, "total_intensity_km_per_mol": 11917, "highest_polar_longitudinal_frequency_cm-1": 660, "lines": [{"frequency_cm-1": 83, "symmetry": "Au (∥ b)", "relative_intensity": 0, "raman_active": false, "kinetic_energy": "La 91%"}, {"frequency_cm-1": 91, "symmetry": "Ag", "relative_intensity": null, "raman_active": true, "kinetic_energy": "La 91%"}, {"frequency_cm-1": 97, "symmetry": "Bu (⊥ b)", "relative_intensity": 2, "raman_active": false, "kinetic_energy": "La 83%"}, {"frequency_cm-1": 99, "symmetry": "Au (∥ b)", "relative_intensity": 0, "raman_active": false, "kinetic_energy": "La 81%"}, {"frequency_cm-1": 103, "symmetry": "Bg", "relative_intensity": null, "raman_active": true, "kinetic_energy": "La 96%"}, {"frequency_cm-1": 126, "symmetry": "Ag", "relative_intensity": null, "raman_active": true, "kinetic_energy": "La 66%, O 34%"}, {"frequency_cm-1": 135, "symmetry": "Ag", "relative_intensity": null, "raman_active": true, "kinetic_energy": "La 97%"}, {"frequency_cm-1": 142, "symmetry": "Bu (⊥ b)", "relative_intensity": 3, "raman_active": false, "kinetic_energy": "Zn 69%"}, {"frequency_cm-1": 142, "symmetry": "Bg", "relative_intensity": null, "raman_active": true, "kinetic_energy": "La 99%"}, {"frequency_cm-1": 146, "symmetry": "Au (∥ b)", "relative_intensity": 4, "raman_active": false, "kinetic_energy": "Zn 68%"}, {"frequency_cm-1": 152, "symmetry": "Bu (⊥ b)", "relative_intensity": 51, "raman_active": false, "kinetic_energy": "O 51%, La 28%"}, {"frequency_cm-1": 153, "symmetry": "Au (∥ b)", "relative_intensity": 13, "raman_active": false, "kinetic_energy": "Zn 57%, La 27%"}, {"frequency_cm-1": 156, "symmetry": "Bg", "relative_intensity": null, "raman_active": true, "kinetic_energy": "O 71%, La 29%"}, {"frequency_cm-1": 157, "symmetry": "Bu (⊥ b)", "relative_intensity": 24, "raman_active": false, "kinetic_energy": "La 36%, Zn 36%, O 22%"}, {"frequency_cm-1": 160, "symmetry": "Au (∥ b)", "relative_intensity": 27, "raman_active": false, "kinetic_energy": "Zn 53%, O 21%"}, {"frequency_cm-1": 169, "symmetry": "Bg", "relative_intensity": null, "raman_active": true, "kinetic_energy": "La 54%, O 46%"}, {"frequency_cm-1": 184, "symmetry": "Bg", "relative_intensity": null, "raman_active": true, "kinetic_energy": "O 91%"}, {"frequency_cm-1": 186, "symmetry": "Ag", "relative_intensity": null, "raman_active": true, "kinetic_energy": "O 59%, La 41%"}, {"frequency_cm-1": 190, "symmetry": "Au (∥ b)", "relative_intensity": 96, "raman_active": false, "kinetic_energy": "Zn 49%, O 46%"}, {"frequency_cm-1": 191, "symmetry": "Bu (⊥ b)", "relative_intensity": 100, "raman_active": false, "kinetic_energy": "O 51%, Zn 47%"}, {"frequency_cm-1": 197, "symmetry": "Bu (⊥ b)", "relative_intensity": 57, "raman_active": false, "kinetic_energy": "Zn 67%, O 29%"}, {"frequency_cm-1": 213, "symmetry": "Au (∥ b)", "relative_intensity": 1, "raman_active": false, "kinetic_energy": "O 73%, Zn 19%"}, {"frequency_cm-1": 227, "symmetry": "Bu (⊥ b)", "relative_intensity": 11, "raman_active": false, "kinetic_energy": "O 57%, Ti 22%"}, {"frequency_cm-1": 228, "symmetry": "Au (∥ b)", "relative_intensity": 0, "raman_active": false, "kinetic_energy": "O 65%, Ti 24%"}, {"frequency_cm-1": 252, "symmetry": "Ag", "relative_intensity": null, "raman_active": true, "kinetic_energy": "O 98%"}, {"frequency_cm-1": 271, "symmetry": "Bu (⊥ b)", "relative_intensity": 22, "raman_active": false, "kinetic_energy": "O 93%"}, {"frequency_cm-1": 277, "symmetry": "Au (∥ b)", "relative_intensity": 3, "raman_active": false, "kinetic_energy": "O 78%"}, {"frequency_cm-1": 284, "symmetry": "Au (∥ b)", "relative_intensity": 0, "raman_active": false, "kinetic_energy": "O 61%, Ti 35%"}, {"frequency_cm-1": 289, "symmetry": "Bg", "relative_intensity": null, "raman_active": true, "kinetic_energy": "O 91%"}, {"frequency_cm-1": 304, "symmetry": "Bu (⊥ b)", "relative_intensity": 8, "raman_active": false, "kinetic_energy": "O 82%"}, {"frequency_cm-1": 306, "symmetry": "Ag", "relative_intensity": null, "raman_active": true, "kinetic_energy": "O 98%"}, {"frequency_cm-1": 322, "symmetry": "Au (∥ b)", "relative_intensity": 1, "raman_active": false, "kinetic_energy": "O 67%, Ti 25%"}, {"frequency_cm-1": 342, "symmetry": "Bu (⊥ b)", "relative_intensity": 45, "raman_active": false, "kinetic_energy": "Ti 53%, O 38%"}, {"frequency_cm-1": 345, "symmetry": "Ag", "relative_intensity": null, "raman_active": true, "kinetic_energy": "O 99%"}, {"frequency_cm-1": 355, "symmetry": "Au (∥ b)", "relative_intensity": 53, "raman_active": false, "kinetic_energy": "Ti 67%, O 27%"}, {"frequency_cm-1": 357, "symmetry": "Bu (⊥ b)", "relative_intensity": 60, "raman_active": false, "kinetic_energy": "Ti 67%, O 28%"}, {"frequency_cm-1": 361, "symmetry": "Bu (⊥ b)", "relative_intensity": 53, "raman_active": false, "kinetic_energy": "Ti 53%, O 41%"}, {"frequency_cm-1": 373, "symmetry": "Bg", "relative_intensity": null, "raman_active": true, "kinetic_energy": "O 98%"}, {"frequency_cm-1": 411, "symmetry": "Au (∥ b)", "relative_intensity": 9, "raman_active": false, "kinetic_energy": "O 53%, Ti 39%"}, {"frequency_cm-1": 419, "symmetry": "Ag", "relative_intensity": null, "raman_active": true, "kinetic_energy": "O 100%"}, {"frequency_cm-1": 421, "symmetry": "Bg", "relative_intensity": null, "raman_active": true, "kinetic_energy": "O 99%"}, {"frequency_cm-1": 427, "symmetry": "Ag", "relative_intensity": null, "raman_active": true, "kinetic_energy": "O 100%"}, {"frequency_cm-1": 434, "symmetry": "Bg", "relative_intensity": null, "raman_active": true, "kinetic_energy": "O 100%", "motion": "stretches Ti–O"}, {"frequency_cm-1": 439, "symmetry": "Ag", "relative_intensity": null, "raman_active": true, "kinetic_energy": "O 100%", "motion": "stretches Ti–O"}, {"frequency_cm-1": 440, "symmetry": "Bu (⊥ b)", "relative_intensity": 0, "raman_active": false, "kinetic_energy": "O 78%, Ti 17%"}, {"frequency_cm-1": 448, "symmetry": "Ag", "relative_intensity": null, "raman_active": true, "kinetic_energy": "O 100%", "motion": "stretches Ti–O"}, {"frequency_cm-1": 452, "symmetry": "Au (∥ b)", "relative_intensity": 3, "raman_active": false, "kinetic_energy": "O 97%"}, {"frequency_cm-1": 484, "symmetry": "Bu (⊥ b)", "relative_intensity": 0, "raman_active": false, "kinetic_energy": "O 92%", "motion": "stretches Ti–O"}, {"frequency_cm-1": 499, "symmetry": "Au (∥ b)", "relative_intensity": 22, "raman_active": false, "kinetic_energy": "O 96%", "motion": "stretches Ti–O"}, {"frequency_cm-1": 503, "symmetry": "Bg", "relative_intensity": null, "raman_active": true, "kinetic_energy": "O 100%"}, {"frequency_cm-1": 507, "symmetry": "Au (∥ b)", "relative_intensity": 3, "raman_active": false, "kinetic_energy": "O 93%", "motion": "stretches Ti–O"}, {"frequency_cm-1": 512, "symmetry": "Bu (⊥ b)", "relative_intensity": 28, "raman_active": false, "kinetic_energy": "O 96%", "motion": "stretches Ti–O"}, {"frequency_cm-1": 531, "symmetry": "Bu (⊥ b)", "relative_intensity": 19, "raman_active": false, "kinetic_energy": "O 96%", "motion": "stretches Ti–O"}, {"frequency_cm-1": 553, "symmetry": "Au (∥ b)", "relative_intensity": 0, "raman_active": false, "kinetic_energy": "O 73%, Ti 26%", "motion": "stretches Ti–O"}, {"frequency_cm-1": 611, "symmetry": "Bg", "relative_intensity": null, "raman_active": true, "kinetic_energy": "O 98%", "motion": "stretches Ti–O"}, {"frequency_cm-1": 678, "symmetry": "Bg", "relative_intensity": null, "raman_active": true, "kinetic_energy": "O 100%", "motion": "stretches Ti–O"}, {"frequency_cm-1": 700, "symmetry": "Ag", "relative_intensity": null, "raman_active": true, "kinetic_energy": "O 100%", "motion": "stretches Ti–O"}]}, "structure": {"cell": {"a": 5.568, "b": 5.629, "c": 9.651, "beta": 125.17}, "sites": [["La", "4e", 0.2572, 0.0387, 0.7492], ["Zn", "2a", 0, 0, 0], ["Ti", "2d", 0.5, 0, 0.5], ["O", "4e", 0.1773, 0.0205, 0.2588], ["O", "4e", 0.2628, 0.7023, 0.0421], ["O", "4e", 0.3433, 0.2192, 0.0446]], "relaxed_in": "r²SCAN", "starting_structure": "a measured one from the Crystallography Open Database"}, "ground_state": {"method": "r²SCAN", "program": "dft", "energy_above_hull_meV_per_atom": 0, "magnetic_order": "none"}, "notes_on_the_results": {"notes": ["The second strongest line, at 190 cm⁻¹, is 96% as strong as the strongest, so a small error could make them change places.", "The Born charges, as means over directions and each element's atoms, are 4.28 for La, 2.73 for Zn, 5.44 for Ti and −2.79 for O."]}, "run_times": {"this_property": ["r²SCAN DFPT Γ-point phonons, permittivity and Born charges with their ground state (20 atoms, 36 k-points, further k-points of its own for the field's response): 48 s on 16 vCPUs (AMD EPYC)."]}}